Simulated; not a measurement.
{"formula": "ScAl3", "space_group": "Pm-3m", "property": "dilute substitutional solute", "of": {"solute": "S"}, "method": {"name": "r²SCAN supercell, relaxed in a fixed cell and corrected for its strain", "program": "dft", "known_error": "In pure non-magnetic metals, plain r²SCAN missed 22 measured heats of solution by 0.13 eV on average and up to 0.5, 32 changes of volume by 0.6 Å³ and up to 3.8, with transition metals' the worst, and 18 bindings with a vacancy by 0.07 eV and up to 0.2, and all three heats at saturation were 0.3 to 0.7 eV too high; no compound was checked."}, "notes": ["One atom of S took the place of one of Al or Sc in a supercell of 48 atoms that repeats every 10.0 Å, and the atoms were relaxed in the fixed cell. Each of two unlike sites was calculated.", "No site between the atoms was calculated. Each relaxation kept its starting symmetry, so a lower form with less would have been missed. Zero-point motion and the entropy of vibrations are left out."], "caution": "The crystal's structure or ground state is in some doubt; see the notes after the results.", "values": {"replaces": "Al", "heat_of_solution_from_its_element_eV": 0.32, "chemical_potential_of_the_replaced_atom_for_that_heat_from_its_element_eV": -0.33, "heat_of_solution_at_saturation_eV": 3.11, "change_of_volume_Å3_per_solute_atom": 1.2, "strongest_binding_with_a_neighbouring_vacancy_that_is_not_rare_at_that_chemical_potential_eV": 0.7, "that_vacancy_is_of": "Al"}, "structure": {"cell": {"a": 4.086}, "sites": [["Sc", "1a", 0, 0, 0], ["Al", "3c", 0, 0.5, 0.5]], "relaxed_in": "r²SCAN", "starting_structure": "a calculated one from the Materials Project"}, "ground_state": {"method": "r²SCAN", "program": "dft", "energy_above_hull_meV_per_atom": 0, "magnetic_order": "none"}, "notes_on_the_results": {"notes": ["Its heat of solution on Al is 0.32 eV, counted from orthorhombic S₈ (space group Fddd). That is for the growth of the host that favours the solute most, with a chemical potential, counted from the element at 0 K, of −0.33 eV for Al, in equilibrium with solid ScAl₂ from the Materials Project. It would be 1.60 eV on Sc, in the growth that favours each. So those differences aren't site preferences. In a growth in which the host is poorest in Al, the S prefers the site of Al to that of Sc by 2.28 eV. In a growth in which the host is poorest in Sc, the S prefers the site of Al to that of Sc by 0.95 eV. At saturation the heat on Al is 3.11 eV, with chemical potentials, counted from the elements at 0 K, of −2.45 eV for S and 0.00 eV for Al, in equilibrium with elemental Al and solid Sc₅S₆ from Alexandria. That heat depends on how stable solid Sc₅S₆ really is, for which only a predicted structure was used. The higher that is, the less dissolves.", "Relaxing moves the nearest atoms: 4 Sc by 0.13 Å inwards on average; 8 Al by 0.10 Å outwards on average. By the cell's stress and the host's bulk modulus, each atom of S would swell the crystal by 1.2 Å³, or 7% of a mean atom's volume. No moment was put on the solute.", "Its binding energy with a vacancy of Al at 2.89 Å is 0.70 eV, so they attract. There the S, which is on Al, moves 0.45 Å towards the empty site, which is 16% of the way. With other neighbours it is 0.25 eV for Sc at 2.89 Å. Each is counted from the solute and the vacancy in cells of their own, with every cell corrected for its strain. A lone vacancy takes 1.19 eV on Al and 1.53 eV on Sc, in the growth for which the heat of solution is given. A kind that takes over 0.3 eV more than the cheapest is rare, and its binding doesn't count.", "The remaining notes are on the crystal's structure and ground state.", "Learned potentials relaxed some other structures of this formula and put them higher, and DFT didn't calculate them, so one may still be lower."]}, "run_times": {"this_property": ["Choice of a supercell: 2 s on 16 vCPUs (Intel Xeon).", "r²SCAN single point, 3 runs (4 atoms, 2,304 k-points): 13 to 18 s each on 4 vCPUs (AMD EPYC), summing to 48 s.", "r²SCAN single point, 12 runs: from 17 s (48 atoms, 3×3×3 k-mesh, spin-polarised) to 2.2 min (47 atoms, 192 k-points) on 16 vCPUs (AMD EPYC), summing to 12 min.", "r²SCAN relaxation in a fixed cell, 12 runs (3×3×3 k-mesh): from 14 s (48 atoms, 3 steps) to 65 s (47 atoms, 8 steps) on 16 vCPUs (AMD EPYC), summing to 6.0 min.", "Together these used 5.0 vCPU-hours.", "Its runs, timed or not, include those on the perfect crystal, but not any shared ones behind its elements' energies and its competing phases."]}}